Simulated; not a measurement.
{"formula": "BiNbO4", "space_group": "C2/c", "property": "spin–orbit splittings at the band edges", "method": {"name": "r²SCAN with spin–orbit coupling", "program": "dft", "known_error": "In our tests on 11 semiconductors with no atom heavier than tellurium, r²SCAN's split-off energies were typically 5% under the measured ones (in Carrier and Wei, arXiv:cond-mat/0403409), while its gaps are usually too narrow, and its spin splittings have had only one test against measurement (Sakano et al., arXiv:1205.3005)."}, "notes": ["The bands, and so the gap, were made self-consistent with spin–orbit coupling, with no atom moved.", "The crystal has an inversion, which with time reversal keeps every level twofold, so no band's spins are split.", "Coordinates of k are in the reciprocal axes of the conventional cell.", "The remaining notes are on the crystal's structure and ground state.", "With spin–orbit coupling a gap in r²SCAN is usually too narrow, so it needn't be nearer the real one than the gap without."], "caution": "The crystal's structure or ground state is in some doubt; see the notes after the results.", "values": {"r²SCAN_gap_without_the_coupling_eV": 2.94, "r²SCAN_gap_with_the_coupling_eV": 2.7, "valence_top_at": "near k = (0.65, 0.01, −0.43)", "conduction_bottom_at": "near k = (0.48, 0, −0.47)", "valence_spin_splitting_meV": 0, "valence_spin_splitting_coefficient_α_eV_Å": 0, "conduction_spin_splitting_meV": 0, "conduction_spin_splitting_coefficient_α_eV_Å": 0}, "measured": ["Measured on BiNbO4 (phase not stated): band gap 2.6 eV.", "Measured on BiNbO4 (phase not stated): band gap 3.5 eV."], "structure": {"cell": {"a": 7.176, "b": 11.265, "c": 5.112, "beta": 130.09}, "sites": [["Bi", "4e", 0, 0.134, 0.25], ["Nb", "4e", 0, 0.6002, 0.25], ["O", "8f", 0.1527, 0.2927, 0.6609], ["O", "8f", 0.2323, 0.4678, 0.1996]], "relaxed_in": "r²SCAN", "starting_structure": "a calculated one from the Alexandria database"}, "ground_state": {"method": "r²SCAN", "program": "dft", "energy_above_hull_meV_per_atom": 18, "magnetic_order": "none"}, "notes_on_the_results": {"notes": ["Without the coupling, neither edge is a threefold level that lies clear of the other bands, so no split-off energy is given.", "The remaining notes are on the crystal's structure and ground state.", "The crystal lies 18 meV per atom above another structure of this formula, a measured one (COD 1532718) in space group Pnna.", "Without spin–orbit coupling, a wide gap in r²SCAN of an oxide of Bi is typically within about 10% of the measured edge of absorption."]}, "run_times": {"this_property": ["r²SCAN+SOC single point with band energies (12 atoms, 60 k-points, with a search for the band edges over many further k-points): 14 s on 16 vCPUs (AMD EPYC)."]}}